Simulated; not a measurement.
{"formula": "VCl4", "space_group": "P-1", "property": "band gap", "method": {"name": "HSE06, without phonons or spin–orbit coupling", "program": "dft", "known_error": "In our tests on 44 magnetic insulators of 3d metals, HSE06 missed the measured gap, mostly an edge of absorption, by 0.7 eV on average, and was usually too wide."}, "notes": ["The least direct gap is taken within one spin.", "HSE06's band edges were sought on its k-mesh, at points where the ground state's bands lie at or near their edges, and where its own levels pointed to a narrower gap. So a place that symmetry doesn't fix is usually taken from those bands, and is only rough.", "HSE06 can hold up moments and open a false gap in a compound that is really a metal, as many with one d electron or a mixed valence are.", "Coordinates of k are in the reciprocal axes of the conventional cell.", "The remaining notes are on the crystal's structure and ground state.", "r²SCAN+U+rVV10 can choose the wrong magnetic order, or give one to a crystal that really has none.", "A U can give moments to a compound with one d electron that really has none, as it does the metal SrVO₃, and VO₂, whose ions really pair."], "caution": "The crystal's structure or ground state is in some doubt; see the notes after the results.", "values": {"band_gap_eV": 2.06, "gap_type": "indirect", "valence_top_at": "zone-boundary point k = (0.5, 0.5, 0.5)", "conduction_bottom_at": "zone-boundary point k = (0.5, 0, 0.5)", "least_direct_gap_eV": 2.12, "least_direct_gap_at": "near k = (0.47, 0.29, 0.45)", "sizes_of_the_largest_moments_within_atomic_spheres_μB": {"V": 0.88}}, "structure": {"cell": {"a": 6.312, "b": 9.507, "c": 9.526, "alpha": 77.79, "beta": 89.43, "gamma": 89.59}, "sites": [["V", "2i", 0.0769, 0.2505, 0.1326], ["V", "2i", 0.4212, 0.2481, 0.6328], ["Cl", "2i", 0.0656, 0.0669, 0.3067], ["Cl", "2i", 0.0765, 0.5706, 0.8047], ["Cl", "2i", 0.084, 0.81, 0.0419], ["Cl", "2i", 0.1024, 0.3083, 0.5723], ["Cl", "2i", 0.3966, 0.3133, 0.0769], ["Cl", "2i", 0.4182, 0.5789, 0.3026], ["Cl", "2i", 0.427, 0.8078, 0.5495], ["Cl", "2i", 0.4295, 0.0711, 0.8134]], "relaxed_in": "r²SCAN+U+rVV10 (U = 1 eV on V)", "starting_structure": "a calculated one from the Materials Project"}, "ground_state": {"method": "r²SCAN+U+rVV10", "program": "dft", "energy_above_hull_meV_per_atom": 13, "band_gap_eV": 0.7, "magnetic_order": "ferromagnetic", "kind_of_order_is_decided_in_this_method": false}, "notes_on_the_results": {"notes": ["Both edges belong to the majority spin.", "The remaining notes are on the crystal's structure and ground state.", "The crystal lies 13 meV per atom above another structure of this formula, one built by analogy with a form of NbCl₄, in space group P2/m.", "The magnetic order is undecided, since the lowest states are too close to rank with confidence.", "The gap depends on the order: in r²SCAN+U+rVV10 and on the same k-points, another state, with opposed spins and no net moment, has a gap that is 0.10 eV wider."]}, "run_times": {"this_property": ["HSE06 single point with band energies (20 atoms, 18 k-points, bands at 7 k-points, spin-polarised): 59 s on 32 vCPUs (AMD EPYC)."]}}